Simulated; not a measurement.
{"material": "amorphous SiO₂/largely crystalline HfO₂ with an oxide layer of 75% Ta and 25% Mo", "family": "dipole layers between amorphous silica and largely crystalline hafnia", "design": {"dopant": "Mo", "codopant": "Ta", "share": 75}, "added_cations_1e14_per_cm2": {"Mo": 1.81, "Ta": 5.44}, "method": "Learned potentials made this structure. NEP89 quenched the two films, and PET-MAD relaxed them, and then, with every mass set to 25 u, melted the middle of the stack at 5000 K, held it at 3200 K for 4.5 ps, cooled it to 1400 K in 9 ps and then to 100 K, and relaxed it. r²SCAN at 500 eV (PAW, Γ point, dipole correction) then relaxed it for up to 12 steps, towards 0.12 eV/Å. Atoms tagged 0 stayed where the potentials put them, and those tagged 2 moved as one body. The undoped stacks' and crystalline oxides' values were calculated beforehand in the DFT code, with the same PAW files. A threshold shift is the vacuum step of a blank, which is the same stack with a layer of HfO₂, less this stack's.", "check_against_measurements": "This method missed its check: for six elements, differences between mean shifts were 0.32 V off, where 0.25 was allowed and predicting no change gives 0.44. That supports a large change's direction, and not its size. The other quantities are unchecked. No measured shift was compared for Mo.", "limits": "There is no silicon channel, gate metal or fixed charge, and the layer was put at the interface by hand. The potentials have no explicit long-range electrostatics. PET-MAD's energies favour large dipoles more than r²SCAN's do, so it probably exaggerates differences between layers. The slab's free faces can set its gap. The melt's height is fixed by an assumed volume for each oxide, which the added thickness mostly repeats.", "note": "This is one small glass. Its step scatters from glass to glass by 0.6 to 1.2 V, depending on the layer, so only the mean of many is a prediction. A state's shares are as the DFT code divides it among the atoms, and another division would give other shares.", "zero_of_the_shifts": "The blank only adds HfO₂ to HfO₂, which should shift nothing, yet its vacuum step lies 0.26 ± 0.05 V from that of the stack with no layer, for an unknown cause. So the zero of these shifts is unsure by about that much, and those from the blank were mostly more negative than the measured ones.", "threshold_shift_of_all_cells_V": {"mean": -0.332, "standard_error": 0.071, "cells": 123, "mean_from_the_stack_with_no_layer": -0.061}, "r2SCAN": {"vacuum_step_hafnia_less_silica_eV": 1.158, "slab_gap_eV": 2.208, "highest_filled_state_shares": {"O": 0.95, "Si": 0.0, "Hf": 0.04, "Ta": 0.0, "Mo": 0.0}, "lowest_empty_state_shares": {"O": 0.34, "Si": 0.02, "Hf": 0.0, "Ta": 0.04, "Mo": 0.6}, "threshold_shift_V": -2.523, "largest_force_left_eV_per_angstrom": 0.084, "dopants": {"Mo": {"effective_coordination_number": 4.78, "oxygen_bond_angstrom": 1.847, "share_of_its_oxygens_on_Si": 0.18, "share_of_its_oxygens_on_Hf": 0.55}, "Ta": {"effective_coordination_number": 4.53, "oxygen_bond_angstrom": 1.913, "share_of_its_oxygens_on_Si": 0.2, "share_of_its_oxygens_on_Hf": 0.56}}, "Si_O_Si_bridges": 44, "oxygens_on_one_Si": 7, "O_O_bonds": 0}, "structure_from_the_learned_potentials": {"cell_angstrom": [10.5, 10.5, 30.0], "elements": "O O O O O Si Si O Si Si Si Si O O O O O O Si O O O Si O Si Si O Si Si O O O O O O Si O O O O Si O O O O Si Si Si O O O Si Si Si O O O O O O O Si O O O Si O O Si Si O O Hf O O O Hf Hf O O O O Hf O O Hf O O Hf O Hf O O O Hf O O O O O Hf Hf O O O O O O O Hf O O O O O O O Hf Hf Hf Hf O O O O O Hf O O Hf Hf O O Hf Hf O O Hf Hf O Hf Hf O O Ta O O O O O Ta O Mo Mo O O O O O O O Ta O Ta O Ta O O O O Ta O O", "tags": "00011101110100101100001110110011101000110001010010101100001001111000111112211211212111211122221112222112222221121112112221112222221211211211122111111111111111111111111111111", "positions_angstrom": [[0.65, 7.372, 8.61], [7.923, 1.244, 8.838], [8.606, 9.774, 5.825], [7.238, 1.587, 14.753], [1.19, 0.762, 11.591], [7.577, 6.874, 10.022], [7.054, 9.508, 6.268], [6.162, 7.098, 10.781], [8.729, 2.587, 8.831], [5.918, 6.776, 12.416], [3.577, 5.791, 7.2], [1.026, 7.964, 11.676], [9.646, 9.429, 8.133], [1.666, 3.479, 5.273], [8.653, 8.084, 9.99], [0.365, 2.667, 7.371], [8.614, 4.732, 16.11], [10.226, 7.182, 12.283], [6.63, 6.561, 7.003], [2.725, 1.775, 6.895], [2.504, 6.864, 6.601], [7.392, 6.573, 8.448], [0.564, 3.61, 10.613], [1.756, 2.728, 10.032], [4.297, 4.012, 12.198], [6.426, 0.661, 8.576], [5.917, 0.61, 10.078], [8.849, 6.298, 12.377], [10.016, 9.482, 6.565], [9.395, 3.806, 5.5], [9.207, 5.083, 13.348], [7.477, 6.947, 12.968], [5.01, 0.139, 12.618], [0.58, 0.2, 6.382], [5.081, 2.686, 11.566], [1.262, 1.297, 7.384], [8.175, 3.65, 7.814], [7.003, 2.709, 5.574], [5.369, 5.222, 12.556], [0.589, 3.627, 12.192], [0.353, 3.848, 6.225], [1.536, 0.612, 8.813], [5.041, 6.431, 7.292], [3.53, 0.79, 10.507], [3.737, 4.37, 6.454], [1.453, 0.037, 13.035], [5.783, 1.675, 5.883], [3.136, 2.977, 5.889], [3.34, 4.701, 11.064], [4.432, 2.27, 5.156], [1.716, 8.939, 12.763], [7.929, 3.869, 6.227], [2.37, 5.622, 10.177], [2.017, 1.154, 10.277], [6.676, 9.743, 7.841], [6.801, 7.912, 6.098], [5.627, 1.62, 7.518], [6.175, 0.134, 5.442], [4.924, 7.85, 13.099], [0.434, 5.36, 6.841], [0.163, 8.031, 6.148], [10.082, 8.429, 9.315], [0.475, 8.974, 10.522], [9.163, 2.54, 13.41], [2.175, 7.02, 10.998], [0.928, 6.899, 7.054], [2.892, 5.455, 8.632], [7.207, 5.324, 6.116], [4.919, 1.063, 11.314], [10.15, 3.793, 13.481], [0.818, 5.079, 10.06], [6.613, 1.98, 17.221], [10.469, 2.681, 19.501], [1.532, 0.095, 22.831], [10.276, 8.2, 24.841], [6.87, 6.362, 21.237], [1.725, 8.319, 16.889], [3.279, 1.512, 23.314], [3.174, 9.211, 21.061], [10.328, 1.306, 21.188], [6.78, 0.142, 24.786], [1.581, 1.388, 19.048], [10.277, 6.76, 23.317], [1.927, 3.771, 19.814], [2.76, 2.278, 16.511], [8.413, 4.931, 20.737], [5.028, 7.875, 23.027], [10.138, 6.598, 21.238], [1.668, 10.455, 20.536], [5.775, 5.613, 15.901], [5.028, 9.348, 24.416], [8.539, 5.346, 22.831], [3.278, 0.142, 24.787], [8.525, 7.872, 23.029], [3.15, 2.656, 18.61], [9.508, 0.726, 18.889], [4.738, 1.306, 18.995], [6.774, 8.201, 24.844], [5.028, 2.626, 23.024], [6.78, 5.391, 24.786], [5.028, 4.098, 24.414], [1.389, 5.434, 20.72], [1.264, 6.903, 19.358], [10.281, 5.391, 24.791], [3.278, 5.393, 24.789], [3.279, 8.202, 24.842], [8.539, 0.095, 22.831], [1.531, 5.345, 22.832], [10.28, 0.14, 24.789], [6.789, 3.805, 16.187], [6.721, 3.839, 20.995], [8.529, 2.623, 23.029], [3.308, 6.323, 21.116], [5.066, 6.416, 19.178], [4.708, 0.611, 15.431], [1.528, 7.873, 23.03], [6.24, 4.354, 18.023], [3.532, 7.908, 19.524], [3.277, 6.762, 23.316], [6.776, 6.762, 23.317], [1.529, 9.348, 24.416], [3.222, 1.246, 21.206], [8.097, 0.125, 12.483], [7.619, 10.074, 17.505], [5.033, 0.099, 22.831], [10.28, 2.951, 24.838], [8.529, 9.346, 24.416], [6.777, 2.952, 24.84], [1.531, 2.623, 23.027], [1.531, 4.097, 24.416], [8.774, 10.497, 20.646], [3.281, 2.951, 24.841], [3.495, 7.267, 17.421], [5.217, 5.24, 20.801], [6.778, 1.513, 23.315], [9.525, 1.672, 16.276], [2.236, 9.262, 18.651], [8.532, 4.097, 24.416], [4.853, 0.069, 20.633], [6.84, 0.942, 20.806], [6.399, 2.649, 19.263], [10.28, 1.51, 23.314], [5.03, 5.348, 22.83], [8.462, 10.007, 15.253], [3.646, 2.175, 14.93], [0.05, 0.269, 13.784], [8.464, 3.195, 19.387], [3.456, 4.439, 17.509], [3.36, 3.404, 13.376], [10.153, 8.424, 17.996], [6.659, 0.28, 16.079], [0.558, 3.941, 14.8], [9.764, 7.676, 19.555], [8.758, 0.781, 13.879], [8.274, 8.632, 19.975], [10.263, 4.103, 20.959], [0.304, 3.862, 17.832], [5.157, 3.17, 15.21], [8.412, 5.74, 10.874], [5.956, 9.133, 15.241], [3.074, 8.724, 15.267], [10.434, 4.848, 16.361], [5.144, 9.033, 19.5], [4.418, 9.41, 14.204], [0.008, 9.238, 20.69], [9.566, 0.062, 17.027], [4.58, 3.602, 19.82], [9.637, 2.963, 10.03], [8.907, 6.146, 19.099], [0.69, 9.917, 16.309], [4.692, 5.754, 17.405], [0.714, 6.544, 16.383], [2.73, 0.59, 13.849]]}, "structure_after_r2SCAN": {"cell_angstrom": [10.5, 10.5, 30.0], "elements": "O O O O O Si Si O Si Si Si Si O O O O O O Si O O O Si O Si Si O Si Si O O O O O O Si O O O O Si O O O O Si Si Si O O O Si Si Si O O O O O O O Si O O O Si O O Si Si O O Hf O O O Hf Hf O O O O Hf O O Hf O O Hf O Hf O O O Hf O O O O O Hf Hf O O O O O O O Hf O O O O O O O Hf Hf Hf Hf O O O O O Hf O O Hf Hf O O Hf Hf O O Hf Hf O Hf Hf O O Ta O O O O O Ta O Mo Mo O O O O O O O Ta O Ta O Ta O O O O Ta O O", "tags": "00011101110100101100001110110011101000110001010010101100001001111000111112211211212111211122221112222112222221121112112221112222221211211211122111111111111111111111111111111", "positions_angstrom": [[0.65, 7.372, 8.61], [7.923, 1.244, 8.838], [8.606, 9.774, 5.825], [7.263, 1.335, 14.548], [1.261, 0.742, 11.579], [7.622, 6.843, 10.024], [7.054, 9.508, 6.268], [6.214, 7.026, 10.787], [8.717, 2.594, 8.854], [5.998, 6.688, 12.42], [3.577, 5.791, 7.2], [1.079, 7.943, 11.656], [9.646, 9.429, 8.133], [1.666, 3.479, 5.273], [8.672, 8.072, 9.985], [0.365, 2.667, 7.371], [8.765, 4.596, 16.005], [10.29, 7.142, 12.246], [6.63, 6.561, 7.003], [2.725, 1.775, 6.895], [2.504, 6.864, 6.601], [7.392, 6.573, 8.448], [0.632, 3.566, 10.599], [1.831, 2.712, 9.984], [4.368, 3.953, 12.191], [6.426, 0.661, 8.576], [5.95, 0.567, 10.071], [8.939, 6.22, 12.353], [10.016, 9.482, 6.565], [9.395, 3.806, 5.5], [9.343, 4.99, 13.273], [7.563, 6.846, 12.952], [5.092, 0.06, 12.581], [0.58, 0.2, 6.382], [5.122, 2.628, 11.523], [1.262, 1.297, 7.384], [8.175, 3.65, 7.814], [7.003, 2.709, 5.574], [5.468, 5.131, 12.537], [0.686, 3.502, 12.168], [0.353, 3.848, 6.225], [1.536, 0.612, 8.813], [5.041, 6.431, 7.292], [3.578, 0.737, 10.468], [3.737, 4.37, 6.454], [1.546, 0.007, 13.022], [5.783, 1.675, 5.883], [3.136, 2.977, 5.889], [3.423, 4.682, 11.056], [4.432, 2.27, 5.156], [1.783, 8.911, 12.731], [7.929, 3.869, 6.227], [2.428, 5.597, 10.199], [2.072, 1.137, 10.264], [6.676, 9.743, 7.841], [6.801, 7.912, 6.098], [5.627, 1.62, 7.518], [6.175, 0.134, 5.442], [4.995, 7.754, 13.074], [0.434, 5.36, 6.841], [0.163, 8.031, 6.148], [10.094, 8.434, 9.321], [0.509, 8.963, 10.514], [9.2, 2.443, 13.35], [2.232, 7.014, 10.967], [0.928, 6.899, 7.054], [2.892, 5.455, 8.632], [7.207, 5.324, 6.116], [4.955, 1.001, 11.31], [10.226, 3.658, 13.448], [0.876, 5.052, 10.091], [6.788, 1.843, 17.092], [10.651, 2.519, 19.42], [1.726, -0.096, 22.718], [10.47, 8.009, 24.728], [7.069, 6.192, 21.107], [1.821, 8.17, 16.888], [3.473, 1.321, 23.202], [3.372, 9.05, 20.976], [10.521, 1.12, 21.072], [6.975, -0.049, 24.673], [1.758, 1.232, 18.956], [10.471, 6.569, 23.205], [2.115, 3.629, 19.716], [2.916, 2.149, 16.47], [8.607, 4.766, 20.625], [5.222, 7.684, 22.915], [10.312, 6.429, 21.114], [1.846, 10.288, 20.443], [5.932, 5.482, 15.804], [5.223, 9.157, 24.303], [8.734, 5.155, 22.719], [3.472, -0.048, 24.674], [8.719, 7.681, 22.917], [3.338, 2.494, 18.564], [9.677, 0.549, 18.776], [4.945, 1.143, 18.878], [6.969, 8.01, 24.731], [5.222, 2.435, 22.911], [6.974, 5.2, 24.674], [5.223, 3.907, 24.302], [1.577, 5.285, 20.605], [1.444, 6.762, 19.239], [10.475, 5.2, 24.678], [3.473, 5.202, 24.676], [3.473, 8.011, 24.729], [8.734, -0.096, 22.719], [1.725, 5.154, 22.719], [10.475, -0.051, 24.676], [6.937, 3.713, 16.122], [6.917, 3.677, 20.88], [8.723, 2.432, 22.916], [3.494, 6.16, 21.006], [5.22, 6.274, 19.08], [4.824, 0.492, 15.383], [1.722, 7.682, 22.918], [6.416, 4.225, 17.943], [3.712, 7.765, 19.447], [3.471, 6.572, 23.204], [6.97, 6.571, 23.205], [1.723, 9.157, 24.304], [3.415, 1.094, 21.067], [8.33, -0.04, 12.335], [7.773, 9.883, 17.409], [5.227, -0.092, 22.718], [10.475, 2.76, 24.726], [8.723, 9.156, 24.304], [6.971, 2.761, 24.727], [1.726, 2.432, 22.914], [1.725, 3.906, 24.303], [8.961, 10.305, 20.552], [3.475, 2.76, 24.728], [3.618, 7.123, 17.329], [5.412, 5.081, 20.696], [6.972, 1.322, 23.203], [9.56, 1.506, 16.15], [2.385, 9.129, 18.6], [8.726, 3.906, 24.303], [5.047, -0.092, 20.523], [7.032, 0.779, 20.7], [6.59, 2.486, 19.173], [10.474, 1.319, 23.202], [5.224, 5.157, 22.717], [8.589, 9.83, 15.14], [3.784, 2.076, 14.892], [0.181, 0.265, 13.802], [8.653, 3.023, 19.275], [3.645, 4.294, 17.446], [3.436, 3.35, 13.358], [10.297, 8.271, 17.89], [6.792, 0.13, 16.017], [0.677, 3.782, 14.739], [9.927, 7.512, 19.463], [8.843, 0.638, 13.788], [8.434, 8.447, 19.895], [10.454, 3.943, 20.851], [0.468, 3.702, 17.741], [5.314, 3.042, 15.123], [8.491, 5.706, 10.83], [6.022, 8.982, 15.247], [3.152, 8.622, 15.212], [10.578, 4.714, 16.299], [5.314, 8.893, 19.36], [4.498, 9.315, 14.196], [0.186, 9.058, 20.579], [9.698, -0.093, 16.924], [4.78, 3.433, 19.738], [9.691, 2.959, 10.0], [9.111, 5.969, 18.964], [0.829, 9.778, 16.219], [4.841, 5.635, 17.314], [0.858, 6.402, 16.281], [2.855, 0.529, 13.789]]}, "run_times": ["melt and quench of 2 cells with the learned potential PET-MAD, 64 runs (173 atoms): 2,261 to 5,002 s each on 4 vCPUs (AMD EPYC, Intel Xeon).", "r²SCAN relaxation, 128 runs (173 atoms): 143 to 1,154 s each on 16 vCPUs (AMD EPYC, Intel Xeon).", "HSE06 single point, 4 runs (173 atoms): 465 to 1,065 s each on 16 vCPUs (AMD EPYC, Intel Xeon)."]}